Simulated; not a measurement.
{"formula": "Ag3TiBr2F6", "space_group": "C2/m", "property": "orbital make-up of the electronic states", "method": {"name": "r²SCAN, with Löwdin's projections of the states", "program": "our DFT code", "known_error": "In our tests on 61 crystals, our DFT code and VASP agreed within 0.05 eV on a centre and 1 point on a share nine times in ten, but another choice of orbitals often changes a share by 10 to 60% of itself, and typically moves a centre by 0.1 eV, or by 0.3 for an early metal's d and 0.7 for a metal's p."}, "notes": ["Our DFT code projects the states on free atoms' orbitals, made orthogonal by Löwdin's method, and our own script averages over energy, so counts and shares are approximate.", "A shell's centre is the mean energy of the middle 80% of its filled states, over all its element's atoms, and its marks are the means around their 10% and 90% points. Its count includes its share of the bonds, so a formally empty shell has one too.", "What a shell has below the lowest energy that is counted, as in the 2s bands of N, O and F, is left out, so its count can be short.", "Energies are from the Fermi level, and states are counted down to −12 eV. A shell may have gaps between its marks, so its centre is a mean and needn't be a level. Weight in a distant band can pull a mark far out, and the centre too.", "Densities of states are of both spins, and are converged to about 5%, except beside narrow peaks and in dips. Those at the Fermi level are averaged over about 0.1 eV, so beside a steep edge they take in its tail.", "The rest of the states lies in shells that aren't named, such as most elements' outer s, or in no orbital, as between the atoms. Most metals' empty p shells aren't projected on, so their neighbours' counts and shares take in part of that weight.", "These states are calculated without spin–orbit coupling, which would split Br 4p.", "The remaining notes are on the crystal's structure and ground state.", "Without a U, r²SCAN can turn an insulating oxide or halide with moments into a metal.", "r²SCAN can give a metal moments that are too large, or that the real one lacks, and can choose the wrong order."], "structure": {"cell": {"a": 13.192, "b": 6.443, "c": 4.871, "beta": 88.42}, "sites": [["Ag", "2a", 0, 0, 0], ["Ag", "4f", 0.25, 0.25, 0.5], ["Ti", "2d", 0, 0.5, 0.5], ["Br", "4i", 0.1901, 0, 0.1236], ["F", "4i", 0.3787, 0, 0.7061], ["F", "8j", 0.0562, 0.2898, 0.7179]], "relaxed_in": "r²SCAN", "starting_structure": "a calculated one from the Alexandria database"}, "values": {"filled_shells": {"Ag 4d": {"electrons_per_atom": 9.8, "centre_eV": -2.24, "lower_mark_eV": -4.0, "upper_mark_eV": -1.0}, "Ti 3d": {"electrons_per_atom": 1.7, "centre_eV": -4.97, "lower_mark_eV": -5.5, "upper_mark_eV": -3.1}, "Br 4p": {"electrons_per_atom": 5.4, "centre_eV": -2.47, "lower_mark_eV": -4.7, "upper_mark_eV": -0.4}, "F 2p": {"electrons_per_atom": 5.6, "centre_eV": -3.85, "lower_mark_eV": -5.2, "upper_mark_eV": -2.3}}, "states_at_the_fermi_level_per_eV_per_atom": 0.41, "mean_states_per_eV_per_atom_in_ranges_from_the_fermi_level": {"−1.5 to 0 eV": 0.61, "−0.3 to 0 eV": 0.45, "0 to 0.3 eV": 0.27, "0 to 1.5 eV": 0.054}, "shares_at_the_fermi_level_percent": {"Ag 4d": 45, "Br 4p": 41, "F 2p": 7, "Ti 3d": 1, "the rest": 6}, "states_at_the_fermi_level_per_eV_per_atom_of_its_element": {"Ag 4d": 0.74, "Ti 3d": 0.045, "Br 4p": 1.01, "F 2p": 0.059}}, "ground_state": {"method": "r²SCAN", "program": "our DFT code", "energy_above_hull_meV_per_atom": 13, "magnetic_order": "ferromagnetic"}, "notes_on_the_results": {"notes": ["Within 1.5 eV of the Fermi level the density of states, per eV and atom and averaged over about 0.1 eV, is highest (1.48) at the lower end of that range. Within 1.5 eV of the Fermi level it is lowest (0.000) at the upper end of that range.", "The remaining notes are on the crystal's structure and ground state.", "The ground state's Fermi level lies about 0.3 eV below a gap of about 2.6 eV, with 1 hole between them for every 12 atoms."]}, "run_times": {"this_property": ["Our DFT code, r²SCAN single point with density of states (12 atoms, 252 k-points, 2,016-point k-mesh for the density of states, spin-polarised): 3.1 min on 16 vCPUs (Intel Xeon)."]}}